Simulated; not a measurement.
{"formula": "AgMo6S8", "space_group": "R-3", "property": "vacancy", "of": {"defect": "Mo vacancy", "charge": 0}, "method": {"name": "r²SCAN supercell, relaxed in a fixed cell", "program": "dft", "known_error": "In 25 pure metals the vacancy's energy was 0.3 eV from the measured one on average and up to 1.1 eV off; no alloy or metallic compound was checked, and of magnetic compounds only two oxides, whose O vacancies were 0.3 and 0.9 eV too high."}, "structure": {"cell": {"a": 9.368, "c": 10.828}, "sites": [["Ag", "3a", 0, 0, 0], ["Mo", "18f", 0.0136, 0.1729, 0.3929], ["S", "6c", 0, 0, 0.2223], ["S", "18f", 0.0192, 0.3821, 0.2514]], "relaxed_in": "r²SCAN", "starting_structure": "a calculated one from the Materials Project"}, "values": {"formation_energy_with_its_atom_put_in_its_element_eV": null, "element_as": null, "change_of_net_moment_muB": null}, "ground_state": {"method": "r²SCAN", "program": "dft", "energy_above_hull_meV_per_atom": 31, "magnetic_order": "none"}, "notes_on_the_results": {"notes": ["Its energy isn't settled. Of the 30 atoms over 5.0 Å away, it moves 1 by more than the 0.5 Å that is allowed. The largest such move is Ag's 0.54 Å, so the supercell may be too small for it, or the crystal unstable. In a supercell of 60 atoms that repeats every 10.8 Å, the calculation gave 2.53 eV for the vacancy, against bcc Mo (space group Im-3m). A lone vacancy's energy in this crystal may be very different, so nothing here counts as a value. A learned potential (PET-OMat) gave DFT its first guess."]}, "run_times": {"this_property": ["The learned potential PET-OMat, relaxations of a supercell with a vacancy (59 atoms, 1 defect position): 54 s on 16 vCPUs (AMD EPYC).", "r²SCAN relaxation in a fixed cell, 3 runs (3×3×3 k-mesh): from 2.7 min (60 atoms, 8 steps) to 4.2 min (59 atoms, 12 steps) on 16 vCPUs (Intel Xeon), summing to 11 min.", "r²SCAN single point, 8 runs: from 16 s (15 atoms, 540 k-points) to 8.8 min (59 atoms, 3×3×3 k-mesh, spin-polarised) on 16 vCPUs (Intel Xeon), summing to 40 min.", "r²SCAN single point (15 atoms, 108 k-points): 11 s on 4 vCPUs (Intel Xeon).", "Together these used 14 vCPU-hours.", "Its runs, timed or not, include those on the perfect crystal, but not any shared ones behind its element's energy."]}}